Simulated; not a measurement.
{"film": "amorphous Ga₂O₃", "defect": "one added H", "method": "Plane-wave PAW DFT in VASP 6.6.1, with the potentials In_d, Ga_d_GW, Zn, O and H, at 450 eV, in a periodic amorphous cell of about 72 metal atoms, made self-consistent at the one k-point (¼, ¼, ¼). Each run begins with a rough one in PBEsol, which in a charged cell gives a BRMIX warning, as it starts from neutral atoms. Every run is a single point at a structure that r²SCAN relaxed in our DFT code, in a cell that a learned potential had quenched. A defect's structure is a minimum from a search about one site. It needn't be the lowest there, nor its charge the stable one. The cell has one defect for about 100 O, and a uniform background cancels any charge. Its O are matched to the perfect film's by the least movement, which also names any vacant site, and a distance from the defect is from the nearest of that site and its H. r²SCAN and LAK are meta-GGAs, and HSE06 is a screened hybrid. A shift is a core electron's binding energy, as XPS sees it, less its element's mean in the perfect cell. An initial-state shift has no hole, and is that of the depth of r²SCAN's 1s level, for the metals too. A shift with the hole comes from the cost in total energy of taking an electron from one atom's O 1s, In 3d, Ga 2p or Zn 2p shell and out of the cell, while the valence electrons relax, without spin, and the atoms and the other core electrons are held. That cost less the 1s level's depth is set against its mean over eight O, or two atoms of that metal, drawn at random from the perfect cell, and the difference is added to the initial-state shift. A defect's cell is aligned with the perfect one on the levels of the half of the atoms that lie furthest from the defect. The atoms described are any hydroxyl's O, the nearest metal to any H on metal and, where electrons are trapped, the nearby metal or pair of metals whose spheres gain most s electrons in r²SCAN. Beside an H, those must also match the metals that hold the electrons in our DFT code. If that leaves no O or no metal, the most changed one is added, which is that within 4 Å whose 1s level the defect moves most, up or down. In, Ga and Zn count as bonded to O within 2.65, 2.35 and 2.5 Å, and to H within 2.45, 2.2 and 2.25, and H to O within 1.3.", "film's_making": "The film is modelled by 8 cubic, periodic and stoichiometric cells of 180 atoms, with no surface and no hydrogen of their own. A learned potential cooled each from a melt, at 10 K/ps from 1,900 to 700 K, at no pressure. r²SCAN relaxed the cells to zero pressure, though a cube keeps a shear stress of about 1 GPa, and aged them: it put a vacancy (neutral, and +2) or a proton at each O, or a hydride beside each metal atom, relaxed, undid that and relaxed again, and kept any form that was over 0.04 eV lower with no O–O or metal–metal bond. A wider search can still find lower ones. A sputtered or ALD film isn't made so, and its structure may differ.", "known_errors": "An initial-state shift can have the wrong sign beside a defect: in our first 450 or so defects, r²SCAN's hole added 0.4 to 1.0 eV at a hydroxyl, and took 0.3 to 1.0 eV from a metal with trapped electrons, 0.2 ± 0.1 from a hydride's metal and 0.1 ± 0.2 from an O beside a vacancy. Beside a charged defect that was alone, with no free carriers, the shifts would be roughly 0.2 eV higher for each positive charge and lower for each negative one, which can be 100% of them, and that isn't added. The few drawn atoms leave the zero of the shifts with a hole unsure by about 0.04 eV, or 8% of a shift of 0.5 eV. In five defects' cells, a cutoff of 600 eV or four k-points moved r²SCAN's shifts by at most 0.01 eV, or 2% of their mean size. Between gases, such shifts were within about 5% of those of PySCF with all electrons, though each metal had only two or three gases. No larger cell was tried, and no second code has repeated a film.", "lab_check": "Against hydroxyls' measured O 1s shifts in eight crystalline hydroxides and oxyhydroxides, r²SCAN's were 14% (0.16 eV) off on average, mostly too small, which passes our bar of 25%. LAK's and HSE06's were 12% off. In amorphous InGaZnO₄, ZnGa₂O₄ and ZnAl₂O₄, seven separations of O 1s from a metal's line, less the same in that metal's own oxide, were 92% (0.23 eV) off in r²SCAN, which misses that bar, though the sources themselves scatter by 0.1 to 0.3 eV. The shifts of metal–metal bonds in GaSe and InSe had the right sign and were 33% too small, but are too few for a test. No shift at a vacancy or a hydride was checked.", "series": "XPS shifts: added H atoms in amorphous Ga₂O₃", "cell": {"name": "cell 6, site 112", "atoms_with_no_defect": "Ga72 O108", "side_Å": 12.91, "film's_density_g/cm³": 5.26}, "charge": "−1", "hydrogen_is": "a hydroxyl", "atoms_within_4_Å_of_the_defect_or_described_below,_by_their_numbers_in_this_cell,_xyz_in_Å": "H 180: 0.00 0.00 0.00; O 113: 0.84 0.37 -0.29; O 85: -1.29 0.31 -1.60; Ga 8: 1.96 0.80 1.13; Ga 44: 0.62 0.70 -2.23; Ga 2: -2.11 1.75 -0.86; O 93: -1.05 2.67 0.32; O 112: -1.26 -2.58 0.88; O 79: 2.28 -0.96 1.76; O 128: 1.01 1.47 2.48; O 105: 1.46 -2.76 -0.39; O 150: -1.98 1.00 2.26; O 81: 1.26 -0.98 -2.77; Ga 6: 0.58 -2.55 -2.02; Ga 40: -0.70 2.32 2.41; O 129: -1.27 -2.47 -2.00; O 178: -0.55 -1.21 3.18; Ga 24: -2.10 -0.96 -2.62; Ga 47: 2.96 -1.94 0.33; O 171: 2.53 1.14 -2.33; O 167: 3.08 2.02 0.41; Ga 4: -2.21 -1.79 2.39; Ga 20: 1.15 -1.86 3.02; Ga 16: 0.26 -3.74 0.74; O 97: 0.01 2.07 -3.24; Ga 33: -4.27 -1.85 0.96", "about_this_form": ["A wider search in r²SCAN has since found a lower form at this site and charge.", "Its H is bonded as at charge +1, and metals nearby trap the two further electrons. Except in Ga-rich films with no In, such forms nearly always lie over their site's form at +1 in HSE06, even with the Fermi level at the conduction edge.", "The film doesn't go back once this defect is undone, so its changes include a lasting rearrangement."], "atoms": [{"line": "O 1s of atom 113", "is": "a hydroxyl's O", "neighbours_(and_how_many_O_each_metal_has)": "Ga at 1.86 Å (4 O), Ga at 1.97 Å (5 O); H at 0.968 Å", "from_the_defect_Å": 0.97, "in_the_perfect_film": "Ga at 1.81 Å (4 O), Ga at 1.89 Å (5 O), Ga at 2.19 Å (5 O)", "moved_from_there_Å": 0.6, "initial-state_shift_in_r²SCAN_eV": 1.04, "of_which_the_change_from_the_perfect_film_eV": 1.59, "shift_with_the_hole_eV": {"r²SCAN": 1.79, "LAK": 1.92, "HSE06": 1.82}}, {"line": "Ga 2p of atom 33", "is": "a metal with a share of the trapped electrons", "neighbours": "O at 1.89, 1.92 and 1.98 Å; nearest metal Ga at 2.50 Å", "from_the_defect_Å": 4.75, "in_the_perfect_film": "O at 1.80, 1.81, 1.84 and 1.85 Å; nearest metal Ga at 2.96 Å", "moved_from_there_Å": 0.41, "s_electrons_gained_in_r²SCAN": 0.17, "initial-state_shift_in_r²SCAN_eV": -0.15, "of_which_the_change_from_the_perfect_film_eV": -0.19, "shift_with_the_hole_eV": {"r²SCAN": -0.58, "LAK": -0.6, "HSE06": -0.61}}], "other_atoms_within_4_Å": {"columns": "the atom (and its neighbours), its distance from the defect in Å, its initial-state shift in r²SCAN, and the change in that from the perfect film, in eV", "rows": ["O 85 (Ga3) 2.08 0.38 0.12", "Ga 8 (4 O) 2.40 0.34 0.47", "Ga 44 (5 O) 2.42 0.12 0.19", "Ga 2 (4 O) 2.88 0.19 0.06", "O 93 (Ga3) 2.89 -0.04 0.02", "O 112 (Ga3) 3.00 -0.33 -0.46", "O 79 (Ga3) 3.03 1.02 0.56", "O 128 (Ga3) 3.05 0.13 0.14", "O 105 (Ga3) 3.15 0.78 0.19", "O 150 (Ga2, was Ga3) 3.16 -0.90 -0.63", "O 81 (Ga3) 3.19 0.36 0.28", "Ga 6 (4 O) 3.31 0.28 0.15", "Ga 40 (5 O) 3.42 -0.07 -0.09", "O 129 (Ga3) 3.43 0.30 0.09", "O 178 (Ga3) 3.44 -0.14 -0.53", "Ga 24 (4 O) 3.50 -0.15 0.08", "Ga 47 (4 O, was 5 O) 3.56 0.65 0.28", "O 171 (Ga3) 3.62 -0.04 0.16", "O 167 (Ga3) 3.70 0.26 0.26", "Ga 4 (4 O) 3.72 -0.23 -0.44", "Ga 20 (4 O) 3.73 0.33 -0.10", "Ga 16 (5 O) 3.82 0.06 -0.15", "O 97 (Ga2, was Ga3) 3.84 -0.32 -0.36"]}, "initial-state_shifts_in_r²SCAN_of_the_cell's_107_O_other_than_a_hydroxyl's": {"mean_change_from_the_perfect_film_of_the_13_within_4_Å_eV": -0.01, "greatest_eV": {"here": 1.1, "at_the_same_sites_in_the_perfect_film": 1.18}, "number_over_+0.8_eV": {"here": 9, "at_the_same_sites_in_the_perfect_film": 2}}, "rough_addition_to_the_shifts_beside_the_defect_if_it_were_alone,_with_no_background_or_free_carriers,_as_a_point_charge_in_the_film's_calculated_static_permittivity_eV": -0.24, "mean_seconds_for_one_hole_on_16_vCPUs,_with_the_last_two_starting_from_r²SCAN's_orbitals": {"the start in PBEsol": 306, "r²SCAN": 438, "LAK": 462, "HSE06": 2724}, "run_times": ["r²SCAN ground state, with core levels and field gradients, in VASP, 2 runs (180 to 181 atoms): 647 to 842 s each on 16 vCPUs (AMD EPYC, Intel Xeon).", "single points with a core hole in r²SCAN, then LAK, then HSE06, in VASP, 2 runs (181 atoms): 3,749 to 4,117 s each on 16 vCPUs (AMD EPYC, Intel Xeon).", "LAK ground state, with core levels and field gradients, in VASP (181 atoms): 740 s on 16 vCPUs (Intel Xeon).", "HSE06 ground state, with core levels and field gradients, in VASP (181 atoms): 3,899 s on 16 vCPUs (AMD EPYC)."]}